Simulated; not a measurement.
{"formula": "HgBeTe2", "space_group": "Cm", "property": "electric field gradients and quadrupole couplings", "method": {"name": "r²SCAN+rVV10", "program": "dft", "known_error": "These runs use's own PAW data, which differ from the ground state's."}, "notes": ["The gradients are for atoms at rest. Vzz is the tensor's principal value of largest size. A coupling is the size of eQVzz/h, for the isotope's tabulated quadrupole moment Q (Stone, IAEA, INDC(NDS)-0833, 2021). A site's number counts its element's sites in the structure's order.", "Spin–orbit coupling is left out, which can move the gradients at and beside Hg and Te. In our tests it moved some heavy elements' by next to nothing, and Bi's in Bi₂Se₃ by over half.", "The remaining notes are on the crystal's structure and ground state.", "Without spin–orbit coupling, a narrow gap in r²SCAN+rVV10 of a compound of Sb, Te, Hg or Tl can be too wide as well as too narrow.", "With spin–orbit coupling a gap in r²SCAN+rVV10 is usually too narrow, so it needn't be nearer the real one than the gap without."], "caution": "Some of these results are doubtful; see the notes after them.", "structure": {"cell": {"a": 14.12, "b": 4.239, "c": 7.535, "beta": 98.85}, "sites": [["Hg", "2a", 0, 0, 0], ["Hg", "2a", 0.2409, 0, 0.722], ["Be", "2a", 0.4896, 0, 0.47], ["Be", "2a", 0.7483, 0, 0.2392], ["Te", "2a", 0.2015, 0, 0.0754], ["Te", "2a", 0.4415, 0, 0.7651], ["Te", "2a", 0.6643, 0, 0.5006], ["Te", "2a", 0.9237, 0, 0.3214]], "relaxed_in": "r²SCAN+rVV10", "starting_structure": "a calculated one from the Alexandria database"}, "values": {"sites": {"Hg1": {"Vzz_1e21_V_per_m2": -6.65, "asymmetry": 0.89, "Vzz_axis": "at 33° to its shortest bond (to Te)", "isotope": "201Hg", "quadrupole_coupling_size_MHz": 62.3, "highest_NQR_line_MHz": 35.0}, "Hg2": {"Vzz_1e21_V_per_m2": -8.34, "asymmetry": 0.28, "Vzz_axis": "at 47° to its shortest bond (to Te)", "isotope": "201Hg", "quadrupole_coupling_size_MHz": 78.1, "highest_NQR_line_MHz": 39.5}, "Be1": {"Vzz_1e21_V_per_m2": -0.076, "asymmetry": 0.36, "isotope": "9Be", "quadrupole_coupling_size_MHz": 0.098, "highest_NQR_line_MHz": 0.05}, "Be2": {"Vzz_1e21_V_per_m2": 0.084, "asymmetry": 0.91, "isotope": "9Be", "quadrupole_coupling_size_MHz": 0.108, "highest_NQR_line_MHz": 0.061}, "Te1": {"Vzz_1e21_V_per_m2": 6.52, "asymmetry": 0.95}, "Te2": {"Vzz_1e21_V_per_m2": 8.83, "asymmetry": 0.24}, "Te3": {"Vzz_1e21_V_per_m2": 5.67, "asymmetry": 0.77}, "Te4": {"Vzz_1e21_V_per_m2": 11.3, "asymmetry": 0.47}}}, "ground_state": {"method": "r²SCAN+rVV10", "program": "dft", "energy_above_hull_meV_per_atom": 35, "magnetic_order": "none"}, "notes_on_the_results": {"notes": ["We haven't compared a gradient at Hg1 and Hg2 with measurement, so the known error doesn't cover it.", "Where the asymmetry is near 1, Vzz's sign and axis say little."]}, "run_times": {"this_property": ["r²SCAN+rVV10 single point with electric field gradients (8 atoms, 200 k-points): 30 s on 4 vCPUs (Intel Xeon)."]}}